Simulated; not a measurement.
{"formula": "SrYGa3O7", "space_group": "Cmm2", "property": "Seebeck coefficient against doping and temperature", "of": {"carriers": "electrons"}, "method": {"name": "Boltzmann equation at a constant relaxation time, on r²SCAN's bands with spin–orbit coupling", "program": "The DFT code and BoltzTraP2 26.3.1", "known_error": "In our only tests with gaps over 1 eV in r²SCAN, on three oxides and TiCoSb, whose gaps reach 2.2 eV, it fell short of all 14 measured coefficients, typically by a third."}, "notes": ["BoltzTraP2 interpolated the bands from 98 k-points that symmetry leaves distinct, and misses further points near the edges by about 2 meV.", "Each mass is that of one parabolic band with as many electrons and the same conductivity or Seebeck coefficient.", "The values without an axis are for grains of all orientations side by side.", "While one sign of carrier conducts, the coefficient depends on how the relaxation time changes with energy, and not on its length. The second set of values has scattering in proportion to the density of states, which in doped crystals missed measurements by more, nearly always falling short, and sometimes had the wrong sign.", "The highest power factor is sought among the dopings of 10¹⁷ to 10²¹ per cm³ that give the coefficient the carriers' own sign, and leave the Fermi level within 0.5 eV of the gap.", "Doping only moves the Fermi level in the static crystal's bands, which is crude at 10²¹ per cm³. Phonon drag and polarons are left out, and whether the crystal can be so doped or so heated isn't calculated.", "The remaining notes are on the crystal's structure and ground state.", "The gap in r²SCAN is typically 20 to 30% too narrow, by our tests."], "caution": "Some of these results are doubtful; see the notes after them.", "values": {"net_doping_per_cm3": [1e+18, 1e+19, 1e+20, 1e+21], "seebeck_coefficient_microvolt_per_K": {"300 K": [-374, -186, -56, null], "600 K": [-465, -270, -104, null], "900 K": [-519, -322, -144, null]}, "seebeck_coefficient_with_scattering_by_density_of_states_microvolt_per_K": {"300 K": [-324, -144, -34, null], "600 K": [-414, -222, -68, null], "900 K": [-466, -271, -99, null]}, "seebeck_coefficient_by_axis_microvolt_per_K": {"a": {"300 K": [-374, -186, -56, null], "600 K": [-465, -270, -105, null], "900 K": [-519, -323, -144, null]}, "b": {"300 K": [-374, -186, -56, null], "600 K": [-465, -270, -105, null], "900 K": [-519, -323, -144, null]}, "c": {"300 K": [-374, -186, -55, null], "600 K": [-464, -270, -104, null], "900 K": [-518, -322, -144, null]}}, "conductivity_over_relaxation_time_1e18_per_ohm_m_s": {"300 K": [0.07, 0.69, 6.4, null], "600 K": [0.067, 0.67, 6.3, null], "900 K": [0.065, 0.64, 6.1, null]}, "conductivity_over_relaxation_time_by_axis_1e18_per_ohm_m_s": {"a": {"300 K": [0.069, 0.68, 6.4, null], "600 K": [0.066, 0.66, 6.2, null], "900 K": [0.064, 0.63, 6.0, null]}, "b": {"300 K": [0.072, 0.71, 6.7, null], "600 K": [0.069, 0.69, 6.5, null], "900 K": [0.067, 0.66, 6.3, null]}, "c": {"300 K": [0.069, 0.68, 6.3, null], "600 K": [0.066, 0.65, 6.2, null], "900 K": [0.063, 0.63, 6.0, null]}}, "fermi_level_above_the_conduction_band_bottom_eV": {"300 K": [-0.05, 0.03, 0.19, null], "600 K": [-0.15, -0.02, 0.17, null], "900 K": [-0.27, -0.09, 0.15, null]}, "conductivity_mass_in_electron_masses": {"300 K": [0.4, 0.41, 0.44, null], "600 K": [0.42, 0.42, 0.45, null], "900 K": [0.44, 0.44, 0.46, null]}, "seebeck_mass_in_electron_masses": {"300 K": [0.39, 0.4, 0.41, null], "600 K": [0.4, 0.4, 0.41, null], "900 K": [0.41, 0.41, 0.41, null]}, "highest_power_factor_over_relaxation_time_1e10_W_per_m_K2_s": {"300 K": 2.6, "600 K": 7.1, "900 K": 13}, "doping_at_that_power_factor_per_cm3": {"300 K": 2e+19, "600 K": 6e+19, "900 K": 1e+20}, "seebeck_coefficient_at_that_power_factor_microvolt_per_K": {"300 K": -130, "600 K": -135, "900 K": -136}, "gap_of_these_bands_eV": 3.91}, "structure": {"cell": {"a": 11.073, "b": 11.364, "c": 5.239}, "sites": [["Sr", "4e", 0, 0.1617, 0], ["Y", "4d", 0.341, 0, 0.0263], ["Ga", "4c", 0.25, 0.25, 0.4991], ["Ga", "4d", 0.1512, 0, 0.4743], ["Ga", "4e", 0, 0.3602, 0.5438], ["O", "2a", 0, 0, 0.3374], ["O", "2b", 0, 0.5, 0.7273], ["O", "4d", 0.1614, 0, 0.8153], ["O", "4e", 0, 0.3762, 0.2001], ["O", "8f", 0.1265, 0.2899, 0.7108], ["O", "8f", 0.2239, 0.1216, 0.2901]], "relaxed_in": "r²SCAN", "starting_structure": "a calculated one from the Materials Project"}, "ground_state": {"method": "r²SCAN", "program": "dft", "energy_above_hull_meV_per_atom": 30, "magnetic_order": "none"}, "notes_on_the_results": {"notes": ["The bands have a gap of 3.91 eV, against a gap of 3.92 eV without spin–orbit coupling.", "Within 0.3 eV of their bottom, the conduction bands have minima at Γ (one valley).", "A null Seebeck coefficient at one doping is where the Fermi level would lie over 0.5 eV beyond the gap, which wasn't calculated."]}, "run_times": {"this_property": ["r²SCAN+SOC single point with band energies, 3 runs (24 atoms, 24 k-points): from 58 s (bands at 33 k-points) to 1.9 min (bands at 70 k-points) on 16 vCPUs (Intel Xeon), summing to 3.8 min.", "BoltzTraP2, band interpolation and Boltzmann transport (24 atoms, 38 bands, 98 irreducible k-points): 6 s on 4 vCPUs (Intel Xeon).", "BoltzTraP2, band interpolation and search for valleys (24 atoms, 38 bands, 98 irreducible k-points): 2 s on 4 vCPUs (Intel Xeon).", "Together these used 61 vCPU-minutes."]}}